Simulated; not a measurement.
{"formula": "Na3In3IrO8", "space_group": "R-3m", "property": "relaxed structure and formation energy", "method": {"name": "r²SCAN", "program": "Our DFT code, and our DFT code for spin–orbit coupling, in r²SCAN's locally collinear form", "known_error": "On oxides and halides in our tests, it missed measured formation enthalpies by 0.07 eV per atom and volumes by 1% on average. Its competing phases and elements may have used any of our builds. Put on one zero, their energies agreed within 0.13 meV per atom in nine of ten, but about one magnetic run in fifty ended in another state."}, "notes": ["A learned potential took the relaxation's first steps, and DFT finished it. No distortion of lower symmetry was looked for, except any that an order of spins or orbitals brings, so the crystal may be unstable against one.", "The values with spin–orbit coupling rest on a further run, with no atom moved and the spins started along c. All the others leave it out. In our tests on six compounds, our DFT code and VASP differed by 0.01 eV per atom on average in the coupling's effect on the formation energy.", "The hull is built from a list of measured and predicted phases of these elements, in the same method. Most of those were relaxed by a learned potential and then loosely by DFT, which in a few left the potential's cell as it was.", "In our tests the cohesive energies of 22 transition metals missed by 0.4 eV per atom on average, and a compound carries its elements' errors in proportion.", "A label such as O1 counts that element's sites, in the structure's order.", "The formation energy is relative to bcc Na, tetragonal In, fcc Ir and O₂ molecules.", "Our list of phases has no other structure of this formula, so none was compared.", "The magnetic orders were compared without spin–orbit coupling, which is strong on Ir, and can change which is lowest.", "r²SCAN can choose the wrong magnetic order, or give one to a crystal that really has none."], "caution": "Some of these results are doubtful; see the notes after them.", "values": {"formation_energy_eV_per_atom": -1.658, "energy_above_hull_meV_per_atom": 36, "cohesive_energy_eV_per_atom": 4.34, "band_gap_eV": 0.19, "gap_is_direct": false, "least_direct_gap_eV": 0.34, "density_g_per_cm3": 6.27, "volume_Å3_per_atom": 12.95, "magnetic_order": "ferromagnetic", "kind_of_order_is_decided_in_this_method": false, "net_moment_μB_per_formula_unit": 1.0, "formation_energy_with_spin_orbit_eV_per_atom": -1.672, "band_gap_with_spin_orbit_eV": 0.5, "dimensions_of_bonding": 3, "is_polar": false, "nearest_neighbours_Å": {"Ir–O": 2.03, "In–O": 2.19, "Na–O": 2.42}, "neighbours": {"Na": "6 O (2 at 2.42 and 4 at 2.43 Å) [NaO₆ octahedron, angles 76 to 104°]", "In": "6 O (2 at 2.19 and 4 at 2.21 Å) [InO₆ octahedron, angles 77 to 103°]", "Ir": "6 O at 2.03 Å [IrO₆ octahedron, angles 85 to 95°]", "O1": "3 In at 2.19 Å and 3 Na at 2.42 Å", "O2": "1 Ir at 2.03 Å, 2 In at 2.21 Å and 2 Na at 2.43 Å"}, "shortest_distances_of_other_pairs_Å": {"Na–Na": 3.22, "In–In": 3.22, "In–Ir": 3.22, "Na–In": 3.28, "Na–Ir": 3.28}, "lowest_mixture_of_other_formulas": [{"formula": "NaInO2", "space_group": "R-3m", "share_of_atoms": 0.8, "formation_energy_eV_per_atom": -1.88, "structure_is_from": "the Materials Project"}, {"formula": "IrO2", "space_group": "P4_2/mnm", "share_of_atoms": 0.2, "formation_energy_eV_per_atom": -0.949, "structure_is_from": "the Materials Project"}], "energy_above_that_mixture_meV_per_atom": 36}, "structure": {"cell": {"a": 6.441, "c": 16.219}, "sites": [["Na", "9d", 0.5, 0, 0.5], ["In", "9e", 0.5, 0, 0], ["Ir", "3a", 0, 0, 0], ["O", "6c", 0, 0, 0.2622], ["O", "18h", 0.1548, 0.8452, 0.0661]], "relaxed_in": "r²SCAN", "before_relaxation": {"source": "a calculated one from the Alexandria database", "space_group": "R-3m", "cell": {"a": 6.531, "c": 16.546}, "sites": [["Na", "9d", 0.5, 0, 0.5], ["In", "9e", 0.5, 0, 0], ["Ir", "3a", 0, 0, 0], ["O", "6c", 0, 0, 0.2621], ["O", "18h", 0.1536, 0.8464, 0.0655]]}}, "notes_on_the_results": {"notes": ["The lowest orders that were compared lie within 1 meV per magnetic atom of each other, so in this method the crystal would order only below about 10 K, if at all, unless other pairs of spins couple more strongly.", "Through its 6 O, Na shares edges with 4 Na, 4 In and 2 Ir, and corners with 6 In. Through its 6 O, In shares edges with 4 Na, 4 In and 2 Ir, and corners with 6 Na. Through its 6 O, Ir shares edges with 6 Na and 6 In.", "The magnetic order is undecided, since the lowest states are too close to rank with confidence.", "The band gap is indirect, from the zone-boundary point k = (0, 0.5, 1) to Γ. Both edges of the gap belong to the minority spin. The least direct gap within one spin lies at Γ. Here k is in the reciprocal axes of the conventional cell.", "Without a U, the gap in r²SCAN of a compound with moments on an open d shell can be several times too narrow.", "Spin–orbit coupling takes its largest spin moment from 0.52 to 0.03 μB.", "The two runs' gaps are 0.52 eV with the coupling and 0.21 eV without it, and the gap that is given adds that change to the ground state's own.", "With spin–orbit coupling, Ir's spin density can point many ways within each atom, and r²SCAN has no unique form for that. The run with it takes the locally collinear form, which follows the spin's direction at each point. The gap and Ir's spin can depend strongly on that choice, and on the code. The projected form, which is our DFT code's default and takes only the spin along one axis, tends to give narrower gaps, and the multicollinear form wider ones. None is known to be the most accurate. We haven't tested this form's energies or densities of states against another code."]}, "run_times": {"relaxation_and_ground_state": ["The learned potential PET-MAD, first guess at the structure, which DFT may not use (15 atoms): 9 s on 4 vCPUs (Intel Xeon).", "Our DFT code, r²SCAN single point, 5 runs: from 9 s (15 atoms, 4×4×4 k-mesh, light settings) to 28 s (15 atoms, 6×6×6 k-mesh, spin-polarised) on 4 vCPUs (Intel Xeon), summing to 86 s.", "Our DFT code, r²SCAN single point, 3 runs (30 atoms, spin-polarised): from 9 s (32 k-points, light settings) to 12 s (108 k-points) on 16 vCPUs (Intel Xeon), summing to 32 s.", "Our DFT code, r²SCAN relaxation (15 atoms, 98 k-points, spin-polarised, 6 steps): 10 s on 16 vCPUs (Intel Xeon).", "Our DFT code, r²SCAN single point with band energies, 2 runs (15 atoms, 6×6×6 k-mesh, spin-polarised): 15 s (bands at 101 k-points) and 15 s (bands at 19 k-points) on 16 vCPUs (Intel Xeon).", "Our DFT code, r²SCAN single point with band energies (15 atoms, 4×4×4 k-mesh, bands at 14 k-points, spin-polarised): 47 s on 4 vCPUs (Intel Xeon).", "Our DFT code, r²SCAN+SOC single point with band energies (15 atoms, 4×4×4 k-mesh, bands at 14 k-points, with a search for the band edges over many further k-points): 1.9 min on 4 vCPUs (Intel Xeon).", "Together these used 36 vCPU-minutes."]}}